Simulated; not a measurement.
{"formula": "Ag3AuSeS", "space_group": "I2_13", "property": "point defect", "of": {"defect": "Ba on Au's site"}, "method": {"name": "r²SCAN supercell at one k-point, searched from several starting structures in PBEsol, corrected for its size, and set against HSE06's band edges", "program": "VASP 6.6.1, with our DFT code for the band edges and the permittivity, and pydefect 0.10.1 for the correction"}, "notes": ["The remaining notes are on the crystal's structure and ground state.", "r²SCAN puts Cu's and Ag's filled d levels too high, so such a compound's gap is typically 0.6 to 1.1 eV too narrow, and can close."], "caution": "Some of these results are doubtful; see the notes after them.", "values": {"stable_charges": null, "transition_levels": null, "formation_energy_with_fermi_level_at_valence_band_top_eV": null, "formation_energy_with_fermi_level_in_mid_gap_eV": null}, "structure": {"cell": {"a": 9.905}, "sites": [["Ag", "12b", 0.3694, 0, 0.25], ["Ag", "12b", 0.8633, 0, 0.25], ["Au", "8a", 0.1245, 0.1245, 0.1245], ["Se", "8a", 0.4808, 0.4808, 0.4808], ["S", "8a", 0.2622, 0.2622, 0.2622]], "relaxed_in": "r²SCAN", "starting_structure": "a calculated one from the Materials Project"}, "ground_state": {"method": "r²SCAN", "program": "our DFT code", "energy_above_hull_meV_per_atom": 5, "magnetic_order": "none"}, "notes_on_the_results": {"notes": ["Charges from +1 to −1 were calculated, in a supercell of 48 atoms whose images lie 9.9 Å apart. There, at one mean-value k-point, away from Γ, VASP relaxed six defect structures with PBEsol, and then, with r²SCAN, the best at each charge that the defect held. A relaxation stops, often at its first step in the second functional, once it is predicted to gain under 4 meV more in the first or 8 meV in the second, and that gain is counted. One that runs out of steps may have up to 50 meV left. The size correction (after Kumagai and Oba) uses a static permittivity of 21, from our DFT code's perturbation theory with r²SCAN. That functional gives this crystal a direct gap of only 0.49 eV, so the permittivity is a rough one, from a coarse k-mesh that avoids the points of high symmetry.", "The band edges are HSE06's, by our DFT code, 1.0 eV apart. Aligned by the mean electrostatic potential, HSE06's valence-band top lies 0.42 eV below r²SCAN's, and its conduction-band bottom 0.12 eV above r²SCAN's, whose gap is 0.46 eV with the supercell's settings. These values leave out spin–orbit coupling, which widens the ground state's gap by 0.02 eV. Unless it is said below, a deep level stays put while those edges move, so its depth changes by that edge's shift.", "The defect's levels aren't settled, since at a charge of +1 and −1 the whole cell rearranged. Started from the same rearrangement, the perfect supercell gains nothing that matters in PBEsol, so the rearrangement is the defect's own, and reaches too far for this cell.", "These further numbers aren't settled. A state at a charge of +1 isn't counted, since the whole cell rearranged. r²SCAN has only that state, and so no level. The formation energy in mid-gap is then 2.19 eV, under the conditions of growth that favour the defect most."], "on_the_method": {"known_error": "Twenty donors' levels were 0.15 eV from measured ones on average, but the seven deeper than 0.1 eV were 0.4 off and the worst 1.4; formation energies were 0.5 eV off for Schottky and Frenkel pairs, nearly all in halides, and a like calculation of neutral oxygen vacancies was 0.8 eV off."}}, "run_times": {"this_property": ["Our DFT code, HSE06 single point with band energies (24 atoms, 32 k-points, bands at 1 k-point): 2.5 min on 32 vCPUs (Intel Xeon).", "Our DFT code, r²SCAN single point with band energies (24 atoms, 32 k-points, bands at 4 k-points): 40 s on 4 vCPUs (Intel Xeon).", "Our DFT code, r²SCAN DFPT permittivity and Born charges with their ground state (24 atoms, 3×3×3 k-mesh): 20 min on 16 vCPUs (Intel Xeon).", "Our DFT code, r²SCAN DFPT Γ-point phonons with their ground state (24 atoms, 3×3×3 k-mesh): 68 min on 16 vCPUs (AMD EPYC).", "pydefect, finite-size charge corrections, 7 runs: 2 s each on 4 vCPUs (AMD EPYC), summing to 14 s.", "Its runs, timed or not, include those on the perfect crystal, and any on an element, but not those behind its hull of competing phases."]}}